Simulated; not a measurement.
{"material": "amorphous Mg₀.₇Lu₀.₃O₁.₁₅ on GaN", "family": "amorphous insulators on GaN and silicon carbide", "design": {"channel": "GaN", "host": "Mg", "guest": "Lu", "share": 0.3, "nitrogen": 0}, "what": "one cell of amorphous Mg₀.₇Lu₀.₃O₁.₁₅", "formula": "Lu16Mg38O62", "method": "Quenched from the melt with the learned potential PET-MAD, which also gave the vibrations, and relaxed with its cell in r²SCAN (our DFT code). The gap with vibrations is from one snapshot, so its difference from the gap at rest is noisy. A gap is at Γ. It passes over one filled level for every 20 anions, and up to as many empty ones that are spread over fewer than ten atoms. The optical permittivity is from r²SCAN in VASP.", "check_against_measurements": {"summary": "Barriers for holes were compared with 18 photoemission values from three groups, mostly of simple oxides on GaN. A change of insulator within one group's values was 0.63 eV off, against 1.03 eV for predicting no change, but among the metal oxides alone it was hardly better than predicting no change. Barriers for electrons failed the same check (1.6 eV off, no better than no change), and oxynitrides, the interface's own dipole and the other properties are unchecked.", "properties": {"barrier for holes": {"bar": "missed, with an error in a change of 0.63 eV, where 0.5 was allowed and predicting no change gives 1.03", "least_change_taken_as_resolved": "0.65 eV"}}, "failed": {"barrier for electrons": "an error in a change of 1.63 eV, against a bar of 0.50 and 1.60 for predicting no change"}}, "known_limit": "Against 12 measured cases on GaN and SiC, ten of this method's conduction edges were within about 0.8 eV, as often high as low. MgO's was about 3 eV too low, and that of an oxide of Al and Ti 1.5 eV too high. So a change in the barrier for electrons between insulators was no better than predicting none.", "caveats": ["By our own rule, a cell is partly crystallised if its cations' strongest Bragg peak is over half a perfect crystal's. Glassy ones have 0.15 to 0.4 of it, and some lie between.", "The hybrid's gaps of these glasses can miss those of real films by about 2 eV either way. Silica's is 9.9 eV against a measured 8.9 (Afanas'ev and Stesmans, 2000), and MgO's barriers on GaN are 2.3 eV for holes and 0.1 for electrons, against a measured 1.2 and 2.8 (Supardan and colleagues, 2019)."], "quench_ps": 13.8, "partly_crystallised": false, "density_g_cm3": 5.318, "optical_permittivity_zz": 3.165, "gap_ev": {"r2scan": 3.478, "hse06": 4.528, "dielectric_dependent_pbe0": 5.871, "dielectric_dependent_pbe0_with_vibrations": 5.404}, "cations": {"Lu": {"anions_around": 5.812, "median_bond_angstrom": 2.215}, "Mg": {"anions_around": 4.368, "median_bond_angstrom": 2.001}}, "largest_force_left_ev_angstrom": 0.022, "structure_from_learned_potential": {"lattice_angstrom": [[11.341, 0.0, 0.0], [0.0, 11.341, 0.0], [0.0, 0.0, 11.341]], "sites_fractional": [["Lu", 0.7318, 0.8573, 0.476], ["O", 0.2721, 0.3225, 0.8929], ["O", 0.607, 0.3466, 0.8642], ["Mg", 0.2598, 0.9644, 0.9862], ["O", 0.1797, 0.9369, 0.6367], ["O", 0.5181, 0.1472, 0.7446], ["Lu", 0.1397, 0.533, 0.5034], ["Lu", 0.9373, 0.131, 0.866], ["O", 0.041, 0.2093, 0.7369], ["Mg", 0.5004, 0.0436, 0.8792], ["O", 0.6561, 0.8775, 0.3009], ["O", 0.9962, 0.1261, 0.4989], ["Mg", 0.0071, 0.0133, 0.3609], ["Mg", 0.2506, 0.72, 0.0255], ["Mg", 0.6863, 0.2178, 0.7714], ["O", 0.4188, 0.9643, 0.5756], ["O", 0.0309, 0.4432, 0.7861], ["Mg", 0.3351, 0.0612, 0.6996], ["Mg", 0.4921, 0.8244, 0.645], ["O", 0.9343, 0.9639, 0.7709], ["Mg", 0.1667, 0.3342, 0.7497], ["Lu", 0.728, 0.6496, 0.9914], ["O", 0.5241, 0.1703, 0.0015], ["O", 0.0693, 0.6968, 0.5391], ["Lu", 0.7997, 0.879, 0.1575], ["Mg", 0.4979, 0.5675, 0.145], ["O", 0.3269, 0.0738, 0.8725], ["O", 0.4352, 0.4129, 0.7275], ["O", 0.1698, 0.9563, 0.3505], ["O", 0.3009, 0.5187, 0.4008], ["O", 0.8132, 0.6882, 0.1716], ["O", 0.2652, 0.2613, 0.3901], ["Mg", 0.279, 0.8962, 0.4799], ["O", 0.7397, 0.079, 0.8679], ["Mg", 0.2808, 0.0027, 0.2319], ["Mg", 0.8215, 0.1802, 0.2251], ["O", 0.0, 0.1901, 0.2567], ["O", 0.5176, 0.2277, 0.2739], ["O", 0.6493, 0.5103, 0.0889], ["Mg", 0.3111, 0.3891, 0.2816], ["Lu", 0.9954, 0.848, 0.6283], ["O", 0.9751, 0.9479, 0.1889], ["Mg", 0.936, 0.3889, 0.9259], ["O", 0.7445, 0.2654, 0.5995], ["O", 0.8262, 0.6417, 0.4254], ["O", 0.7326, 0.4388, 0.3259], ["Mg", 0.0412, 0.3324, 0.1604], ["Lu", 0.9095, 0.353, 0.6639], ["O", 0.0868, 0.0191, 0.9624], ["O", 0.7575, 0.281, 0.094], ["Lu", 0.2854, 0.4561, 0.0245], ["Mg", 0.2269, 0.792, 0.7404], ["Mg", 0.9766, 0.6172, 0.1322], ["Mg", 0.6104, 0.0632, 0.278], ["O", 0.0274, 0.2476, 0.0063], ["Lu", 0.4678, 0.7351, 0.8921], ["O", 0.5453, 0.7438, 0.0638], ["O", 0.9415, 0.4616, 0.2044], ["Mg", 0.1105, 0.8337, 0.2023], ["Mg", 0.5519, 0.0776, 0.5949], ["Lu", 0.002, 0.8504, 0.9249], ["O", 0.2772, 0.8638, 0.1354], ["Mg", 0.0594, 0.0939, 0.1197], ["O", 0.5409, 0.6383, 0.2983], ["O", 0.0082, 0.4005, 0.4756], ["Mg", 0.4411, 0.2756, 0.8389], ["O", 0.252, 0.1219, 0.1117], ["O", 0.3526, 0.7656, 0.384], ["O", 0.0559, 0.7416, 0.7817], ["O", 0.8925, 0.5571, 0.961], ["O", 0.6037, 0.7294, 0.5471], ["O", 0.738, 0.1489, 0.373], ["O", 0.2568, 0.2042, 0.6441], ["O", 0.0838, 0.6792, 0.2836], ["O", 0.2941, 0.8273, 0.8937], ["Mg", 0.781, 0.4316, 0.1604], ["Mg", 0.9531, 0.5941, 0.7931], ["O", 0.916, 0.8882, 0.4422], ["Mg", 0.6925, 0.1425, 0.0173], ["Mg", 0.0846, 0.2501, 0.4068], ["Mg", 0.596, 0.3538, 0.0351], ["O", 0.5499, 0.8867, 0.8032], ["O", 0.3694, 0.7027, 0.6723], ["Mg", 0.201, 0.179, 0.9487], ["Mg", 0.8177, 0.1243, 0.5224], ["O", 0.543, 0.4584, 0.524], ["O", 0.8171, 0.7851, 0.651], ["O", 0.0792, 0.7375, 0.0524], ["O", 0.3258, 0.5979, 0.9068], ["O", 0.2269, 0.4584, 0.64], ["O", 0.3314, 0.6178, 0.1434], ["O", 0.8101, 0.5161, 0.6871], ["Mg", 0.7101, 0.6175, 0.2966], ["Mg", 0.7603, 0.6392, 0.5851], ["Lu", 0.7449, 0.9103, 0.7815], ["Mg", 0.3305, 0.5459, 0.7448], ["O", 0.8396, 0.2886, 0.8265], ["O", 0.8127, 0.8332, 0.9604], ["Mg", 0.4024, 0.1521, 0.3807], ["O", 0.7069, 0.001, 0.5937], ["Lu", 0.3682, 0.3385, 0.5659], ["O", 0.6134, 0.6276, 0.8343], ["Lu", 0.6149, 0.4719, 0.7318], ["Lu", 0.6328, 0.3104, 0.4243], ["Mg", 0.4193, 0.2067, 0.1291], ["Lu", 0.4631, 0.6222, 0.4678], ["O", 0.493, 0.2086, 0.5084], ["O", 0.4395, 0.0056, 0.2884], ["O", 0.4332, 0.3896, 0.1142], ["O", 0.7297, 0.0494, 0.1492], ["Lu", 0.4743, 0.8149, 0.2379], ["Mg", 0.1119, 0.1042, 0.6256], ["O", 0.1868, 0.4074, 0.1707], ["Mg", 0.9721, 0.7298, 0.3996], ["Mg", 0.8918, 0.477, 0.3721], ["Mg", 0.2545, 0.6498, 0.2903]]}, "structure_after_r2scan": {"lattice_angstrom": [[11.118, -0.019, -0.132], [-0.019, 11.45, -0.356], [-0.132, -0.356, 11.577]], "sites_fractional": [["Lu", 0.732, 0.8593, 0.4868], ["O", 0.2751, 0.3197, 0.8921], ["O", 0.606, 0.3508, 0.8542], ["Mg", 0.2618, 0.9665, 0.9896], ["O", 0.1741, 0.9315, 0.6358], ["O", 0.5113, 0.1457, 0.7461], ["Lu", 0.1416, 0.5244, 0.5126], ["Lu", 0.9397, 0.1338, 0.8638], ["O", 0.0321, 0.2032, 0.7292], ["Mg", 0.4992, 0.0514, 0.8789], ["O", 0.6714, 0.8588, 0.2988], ["O", 0.9863, 0.1247, 0.4916], ["Mg", 0.0102, 0.9985, 0.3681], ["Mg", 0.2514, 0.7213, 0.0215], ["Mg", 0.6844, 0.2146, 0.7758], ["O", 0.4136, 0.9583, 0.58], ["O", 0.0321, 0.4381, 0.7984], ["Mg", 0.3263, 0.0492, 0.7066], ["Mg", 0.4865, 0.8233, 0.6475], ["O", 0.9365, 0.9583, 0.773], ["Mg", 0.1606, 0.3269, 0.7597], ["Lu", 0.7309, 0.6496, 0.9902], ["O", 0.5309, 0.1701, 0.007], ["O", 0.0712, 0.689, 0.5327], ["Lu", 0.8136, 0.8879, 0.1462], ["Mg", 0.5047, 0.563, 0.1328], ["O", 0.3214, 0.0673, 0.8761], ["O", 0.442, 0.4132, 0.7049], ["O", 0.1808, 0.9605, 0.3512], ["O", 0.3022, 0.512, 0.4106], ["O", 0.8219, 0.7052, 0.1618], ["O", 0.2448, 0.2551, 0.4054], ["Mg", 0.2783, 0.8897, 0.4761], ["O", 0.7418, 0.0794, 0.8712], ["Mg", 0.2848, 0.0117, 0.2311], ["Mg", 0.8053, 0.2063, 0.2457], ["O", 0.9928, 0.21, 0.2517], ["O", 0.464, 0.2846, 0.2876], ["O", 0.6635, 0.5127, 0.0856], ["Mg", 0.3091, 0.371, 0.3017], ["Lu", 0.9921, 0.8355, 0.6298], ["O", 0.9865, 0.9542, 0.1949], ["Mg", 0.9346, 0.3913, 0.931], ["O", 0.7374, 0.2707, 0.6048], ["O", 0.8184, 0.6347, 0.4113], ["O", 0.7595, 0.3682, 0.3217], ["Mg", 0.0454, 0.3456, 0.1644], ["Lu", 0.9094, 0.3526, 0.6673], ["O", 0.0829, 0.0231, 0.97], ["O", 0.7625, 0.2808, 0.0866], ["Lu", 0.2842, 0.4601, 0.0236], ["Mg", 0.2255, 0.7879, 0.7392], ["Mg", 0.9782, 0.6243, 0.129], ["Mg", 0.624, 0.0273, 0.2855], ["O", 0.0368, 0.2574, 0.0057], ["Lu", 0.4688, 0.7361, 0.8882], ["O", 0.5463, 0.7388, 0.061], ["O", 0.9421, 0.4766, 0.2055], ["Mg", 0.1204, 0.8342, 0.2038], ["Mg", 0.5427, 0.0782, 0.5939], ["Lu", 0.0082, 0.8507, 0.9211], ["O", 0.2851, 0.8707, 0.1332], ["Mg", 0.0557, 0.1034, 0.126], ["O", 0.544, 0.6325, 0.2895], ["O", 0.0006, 0.4007, 0.4795], ["Mg", 0.4406, 0.2892, 0.826], ["O", 0.2577, 0.1306, 0.1181], ["O", 0.3488, 0.7547, 0.3798], ["O", 0.0549, 0.735, 0.7772], ["O", 0.8979, 0.5616, 0.9609], ["O", 0.5934, 0.7434, 0.5371], ["O", 0.7161, 0.1407, 0.3827], ["O", 0.2524, 0.1916, 0.6553], ["O", 0.0841, 0.6868, 0.274], ["O", 0.2861, 0.8244, 0.8956], ["Mg", 0.7798, 0.4283, 0.1686], ["Mg", 0.9565, 0.5888, 0.7983], ["O", 0.9224, 0.8789, 0.4493], ["Mg", 0.6979, 0.1345, 0.0262], ["Mg", 0.0645, 0.2487, 0.4068], ["Mg", 0.6095, 0.354, 0.0178], ["O", 0.5469, 0.888, 0.8065], ["O", 0.3691, 0.6988, 0.6825], ["Mg", 0.2058, 0.1806, 0.9563], ["Mg", 0.8078, 0.1263, 0.5252], ["O", 0.6026, 0.4933, 0.5296], ["O", 0.8071, 0.7809, 0.6429], ["O", 0.0793, 0.7429, 0.0496], ["O", 0.3297, 0.5933, 0.9077], ["O", 0.2156, 0.447, 0.6496], ["O", 0.3362, 0.6315, 0.1436], ["O", 0.8212, 0.5225, 0.6849], ["Mg", 0.71, 0.6801, 0.2819], ["Mg", 0.7437, 0.6239, 0.5689], ["Lu", 0.745, 0.9073, 0.784], ["Mg", 0.3335, 0.5418, 0.7435], ["O", 0.8395, 0.2896, 0.8249], ["O", 0.8162, 0.8362, 0.9559], ["Mg", 0.4019, 0.1592, 0.3735], ["O", 0.7058, 0.0067, 0.6011], ["Lu", 0.342, 0.315, 0.5704], ["O", 0.6165, 0.6284, 0.8319], ["Lu", 0.628, 0.4705, 0.7271], ["Lu", 0.6302, 0.3167, 0.4402], ["Mg", 0.4245, 0.229, 0.1249], ["Lu", 0.4718, 0.6186, 0.4542], ["O", 0.4887, 0.2091, 0.5097], ["O", 0.4491, 0.0099, 0.2894], ["O", 0.4464, 0.3981, 0.0771], ["O", 0.7319, 0.0523, 0.1593], ["Lu", 0.4518, 0.7998, 0.2289], ["Mg", 0.1037, 0.097, 0.6177], ["O", 0.2004, 0.4225, 0.1825], ["Mg", 0.973, 0.7204, 0.3945], ["Mg", 0.8872, 0.4734, 0.3713], ["Mg", 0.2452, 0.621, 0.2843]]}, "run_times": ["r²SCAN and HSE06 on the channel's crystal in our DFT code (4 atoms): 11 s on 16 vCPUs (Intel Xeon).", "melt, quench and vibrations of the glass with PET-MAD, 6 runs (116 atoms): 1,677 to 2,597 s each on 4 vCPUs (AMD EPYC).", "r²SCAN relaxation of the glass in our DFT code, 6 runs (116 atoms): 289 to 1,128 s each on 16 vCPUs (Intel Xeon).", "levels of the glass in our DFT code, once with HSE06 and twice with dielectric-dependent PBE0, 6 runs (116 atoms): 682 to 1,073 s each on 16 vCPUs (Intel Xeon).", "melt and quench of the insulator on the channel with PET-MAD, 10 runs (306 atoms): 702 to 1,964 s each on 16 vCPUs (AMD EPYC, Intel Xeon).", "r²SCAN relaxation of the stack in our DFT code, 10 runs (396 atoms): 523 to 1,174 s each on 16 vCPUs (Intel Xeon)."]}